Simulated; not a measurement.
{"formula": "Rb8I3BrCl4", "space_group": "R-3m", "property": "orbital make-up of the electronic states", "method": {"name": "r²SCAN+rVV10, with Löwdin's projections of the states", "program": "our DFT code", "known_error": "In our tests on 61 crystals, our DFT code and VASP agreed within 0.05 eV on a centre and 1 point on a share nine times in ten, but another choice of orbitals often changes a share by 10 to 60% of itself, and typically moves a centre by 0.1 eV, or by 0.3 for an early metal's d and 0.7 for a metal's p."}, "notes": ["Our DFT code projects the states on free atoms' orbitals, made orthogonal by Löwdin's method, and our own script averages over energy, so counts and shares are approximate.", "A shell's centre is the mean energy of the middle 80% of its filled states, over all its element's atoms, and its marks are the means around their 10% and 90% points. Its count includes its share of the bonds, so a formally empty shell has one too.", "Energies are from the valence-band top, and states are counted down to −17 eV. A shell may have gaps between its marks, so its centre is a mean and needn't be a level. Weight in a distant band can pull a mark far out, and the centre too.", "The shares of the highest filled and the lowest empty state are means over any states that are degenerate with them. Those within 0.3 eV can differ, since a flatter band nearby can outweigh that state.", "These states are calculated without spin–orbit coupling, which would split Br 4p, I 5p and Rb 4p.", "The remaining notes are on the crystal's structure and ground state.", "The gap of a halide in r²SCAN+rVV10 is typically 25 to 35% too narrow, by our tests.", "With spin–orbit coupling a gap in r²SCAN+rVV10 is usually too narrow, so it needn't be nearer the real one than the gap without."], "caution": "Some of these results are doubtful; see the notes after them.", "structure": {"cell": {"a": 9.696, "c": 23.849}, "sites": [["Rb", "6c", 0, 0, 0.2603], ["Rb", "18h", 0.1628, 0.8372, 0.5913], ["I", "9d", 0.5, 0, 0.5], ["Br", "3b", 0, 0, 0.5], ["Cl", "3a", 0, 0, 0], ["Cl", "9e", 0.5, 0, 0]], "relaxed_in": "r²SCAN+rVV10", "starting_structure": "a calculated one from the Alexandria database"}, "values": {"filled_shells": {"Rb 4p": {"electrons_per_atom": 6.0, "centre_eV": -9.32, "lower_mark_eV": -9.4, "upper_mark_eV": -9.2}, "I 5p": {"electrons_per_atom": 5.7, "centre_eV": -0.42, "lower_mark_eV": -0.8, "upper_mark_eV": -0.1}, "Br 4p": {"electrons_per_atom": 5.8, "centre_eV": -0.78, "lower_mark_eV": -1.0, "upper_mark_eV": -0.4}, "Cl 3p": {"electrons_per_atom": 5.8, "centre_eV": -1.44, "lower_mark_eV": -1.6, "upper_mark_eV": -1.1}}, "shares_within_0.3_eV_of_the_valence_band_top_percent": {"I 5p": 93, "Br 4p": 4, "Cl 3p": 1, "the rest": 2}, "shares_within_0.3_eV_of_the_conduction_band_bottom_percent": {"I 5p": 1, "Cl 3p": 1, "the rest": 98}, "shares_of_the_highest_filled_state_percent": {"I 5p": 95, "Br 4p": 2, "Cl 3p": 2, "the rest": 1}, "shares_of_the_lowest_empty_state_percent": {"the rest": 100}}, "ground_state": {"method": "r²SCAN+rVV10", "program": "our DFT code", "energy_above_hull_meV_per_atom": 18, "magnetic_order": "none"}, "notes_on_the_results": {"notes": ["The highest energy at which Rb 4p holds most of the states is −9.08 eV, and the next band begins 7.30 eV above that.", "The rest of the states lies in shells that aren't named, such as most elements' outer s, or in no orbital, as between the atoms. At the conduction-band bottom it is so large that the named shells are a poor description. Most metals' empty p shells aren't projected on, so their neighbours' counts and shares take in part of that weight."]}, "run_times": {"this_property": ["Our DFT code, r²SCAN+rVV10 single point with density of states (16 atoms, 4×4×4 k-mesh, 7×7×7 k-mesh for the density of states): 19 s on 16 vCPUs (AMD EPYC)."]}}